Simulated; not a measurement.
{"formula": "MgZn4(Se2O4)(Se2O5)2(SeO3)2", "space_group": "P1", "property": "refractive index and optical absorption", "method": {"name": "r²SCAN by independent particles, moved to HSE06's gap, without excitons, local fields, phonons or spin–orbit coupling", "program": "dft", "known_error": "In our tests on 54 crystals with direct gaps over 1.2 eV, it missed the refractive index measured below the gap by 3% on average, while Abbe numbers were about a quarter too high, and absorption near the edge was often only half the measured."}, "notes": ["The onsets share the error of HSE06's gap. In our tests on 150 semiconductors to which it gave 1 to 4 eV, HSE06 missed the measured gap by 0.3 eV on average, and was up to about 1 eV too narrow in ionic ones.", "The remaining notes are on the crystal's structure and ground state.", "The gap of an oxide of Zn, Cd, In or tetravalent Sn in r²SCAN is often half the real one."], "caution": "The crystal's structure or ground state is in some doubt; see the notes after the results.", "values": {"refractive_index_at_long_wavelengths": 1.98, "electronic_permittivity": 3.93, "refractive_index_at_589_nm": 2.04, "refractive_index_at_589_nm_by_polarisation": {"at 38° from a": 2.0, "at 40° from c": 2.04, "at 49° from b": 2.08}, "birefringence_at_long_wavelengths": 0.071, "birefringence_at_589_nm": 0.08, "abbe_number": 23, "onset_of_direct_absorption_at_1_per_μm_eV": 3.32, "onset_above_band_gap_eV": 0.03, "onset_of_direct_absorption_at_10_per_μm_eV": 4.77, "direct_absorption_at_589_nm_per_μm": 0, "efficiency_of_an_ideal_solar_cell_0.5_μm_thick_by_direct_absorption_percent": 2.0}, "structure": {"cell": {"a": 6.217, "b": 6.722, "c": 10.71, "alpha": 90.59, "beta": 93.72, "gamma": 91.48}, "sites": [["Mg", "1a", 0.004, 0.0026, 0.0017], ["Zn", "1a", 0.2932, 0.6881, 0.4338], ["Zn", "1a", 0.3807, 0.234, 0.9439], ["Zn", "1a", 0.8057, 0.6764, 0.3019], ["Zn", "1a", 0.8302, 0.2355, 0.8029], ["Se", "1a", 0.0418, 0.0819, 0.2634], ["Se", "1a", 0.0534, 0.5406, 0.0561], ["Se", "1a", 0.0623, 0.818, 0.7239], ["Se", "1a", 0.5078, 0.5831, 0.7247], ["Se", "1a", 0.5235, 0.312, 0.2439], ["Se", "1a", 0.5512, 0.8511, 0.0378], ["Se", "1a", 0.5434, 0.0703, 0.5515], ["Se", "1a", 0.9908, 0.3252, 0.5324], ["O", "1a", 0.0395, 0.3237, 0.9568], ["O", "1a", 0.0949, 0.8301, 0.3019], ["O", "1a", 0.0914, 0.0295, 0.8154], ["O", "1a", 0.1729, 0.8849, 0.5945], ["O", "1a", 0.2883, 0.2112, 0.3217], ["O", "1a", 0.2946, 0.6877, 0.8076], ["O", "1a", 0.3185, 0.9837, 0.0443], ["O", "1a", 0.3806, 0.4994, 0.5932], ["O", "1a", 0.4268, 0.3819, 0.1033], ["O", "1a", 0.5172, 0.5352, 0.3218], ["O", "1a", 0.5342, 0.3705, 0.8146], ["O", "1a", 0.5628, 0.8621, 0.4655], ["O", "1a", 0.6691, 0.8868, 0.1834], ["O", "1a", 0.6819, 0.0457, 0.9627], ["O", "1a", 0.6993, 0.0186, 0.6813], ["O", "1a", 0.7294, 0.2303, 0.4708], ["O", "1a", 0.889, 0.4687, 0.1676], ["O", "1a", 0.9095, 0.7088, 0.971], ["O", "1a", 0.9152, 0.4193, 0.6689], ["O", "1a", 0.9976, 0.5299, 0.442]], "relaxed_in": "r²SCAN", "starting_structure": "a calculated one from the Materials Project"}, "ground_state": {"method": "r²SCAN", "program": "dft", "energy_above_hull_meV_per_atom": 96, "magnetic_order": "none"}, "notes_on_the_results": {"notes": ["Every transition is moved up by 0.89 eV, which makes the least direct gap 3.30 eV, as in HSE06. That is also its band gap, to within 0.02 eV.", "The transition across r²SCAN's least direct gap, at Γ, is weak: its Kane energy 2|p|²/m is 0.04 eV, as a mean over polarisations. The first transition at that point whose mean Kane energy is 1 eV or more lies 2.35 eV higher.", "Some polarisation reaches 1 per μm at 3.30 eV, and at 3.66 eV all of them do, a spread of 0.36 eV. The first polarisation lies at 47° from a and the last at 35° from b, 81° apart.", "Up to 10 eV, the mean ε₂, smoothed by 0.1 eV, has peaks of 0.53 at 3.7 eV and 4.1 at 7.2 eV.", "The remaining notes are on the crystal's structure and ground state.", "Learned potentials relaxed some other structures of this formula and put them higher, and DFT didn't calculate them, so one may still be lower."]}, "run_times": {"this_property": ["HSE06 single point with band energies (33 atoms, 24 k-points, bands at 5 k-points): 78 s on 32 vCPUs (Intel Xeon).", "r²SCAN single point with independent-particle optics (33 atoms, 36 k-points, 18-point k-mesh for the optics, 250 bands, k·p interpolation between the k-points): 52 s on 16 vCPUs (AMD EPYC).", "r²SCAN single point with independent-particle optics (33 atoms, 36 k-points, 1 k-point for the optics, 47 empty bands): 29 s on 16 vCPUs (AMD EPYC).", "Together these used 63 vCPU-minutes."]}}